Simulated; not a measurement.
{"formula": "NiZnGa4", "space_group": "P4/mcc", "property": "electric field gradients and quadrupole couplings", "method": {"name": "r²SCAN", "program": "our DFT code", "known_error": "In our tests on 74 crystals, 83 quadrupole couplings of various elements lay typically 10% from the measured ones, and within 25% four times in five, though small ones can be far off."}, "notes": ["The gradients are for atoms at rest. Vzz is the tensor's principal value of largest size. A coupling is the size of eQVzz/h, for the isotope's tabulated quadrupole moment Q (Stone, IAEA, INDC(NDS)-0833, 2021).", "The gradient at Ni is less sure than the known error says. In our repeats of gradients over 0.3 × 10²¹ V/m² that passed our other checks, our DFT code's and VASP's sizes differed by over a quarter at 17 of 48 sites of Ni and 12 of 44 of Ir, against 4% of all others."], "caution": "Some of these results are doubtful; see the notes after them.", "values": {"sites": {"Ni": {"Vzz_1e21_V_per_m2": -3.09, "asymmetry": 0.0, "isotope": "61Ni", "quadrupole_coupling_size_MHz": 12.1, "highest_NQR_line_MHz": 6.05}, "Zn": {"Vzz_1e21_V_per_m2": -1.5, "asymmetry": 0.0, "isotope": "67Zn", "quadrupole_coupling_size_MHz": 4.43, "highest_NQR_line_MHz": 1.33}, "Ga": {"Vzz_1e21_V_per_m2": -6.41, "asymmetry": 0.16, "Vzz_axis": "at right angles to c", "isotope": "69Ga", "quadrupole_coupling_size_MHz": 26.5, "highest_NQR_line_MHz": 13.3}}}, "structure": {"cell": {"a": 6.086, "c": 4.963}, "sites": [["Ni", "2a", 0, 0, 0.25], ["Zn", "2c", 0.5, 0.5, 0.25], ["Ga", "8m", 0.1317, 0.3275, 0]], "relaxed_in": "r²SCAN", "starting_structure": "a calculated one from the Alexandria database"}, "ground_state": {"method": "r²SCAN", "program": "our DFT code", "energy_above_hull_meV_per_atom": 87, "magnetic_order": "none"}, "notes_on_the_results": {"notes": ["By Löwdin's projections, Ga's p orbital along the axis of Vzz holds 0.79 electrons, and the two across it 0.67 each on average. These counts move charge from anions to cations, so they compare only between sites with like neighbours, and to about 0.03 electron. In our tests an imbalance of under 0.2 electron followed the gradient poorly.", "At Ni and Zn, a coarser mesh of k-points may change the gradient by up to a quarter, or by 0.04 × 10²¹ V/m² where it is small.", "The remaining notes are on the crystal's structure and ground state.", "The crystal's relaxation began in space group C2/c with 12 atoms in the primitive cell, and ended within 0.03 Å of the higher symmetry of space group P4/mcc.", "Another structure of this formula, one from Alexandria in space group I4/mcm, lies 52 meV per atom below the crystal."]}, "run_times": {"this_property": ["Our DFT code, r²SCAN single point with electric field gradients (12 atoms, 1,008 k-points): 13 s on 16 vCPUs (AMD EPYC).", "Our DFT code, r²SCAN single point with electric field gradients (12 atoms, 448 k-points): 25 s on 4 vCPUs (AMD EPYC).", "Our DFT code, r²SCAN single point (12 atoms, 448 k-points): 38 s on 4 vCPUs (AMD EPYC).", "Together these used 7.7 vCPU-minutes."]}}